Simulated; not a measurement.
{"formula": "GaAl3N4", "space_group": "P-43m", "property": "point defect", "of": {"defect": "Nd on Ga's site"}, "method": {"name": "r²SCAN supercell at one k-point, searched from several starting structures in PBEsol, corrected for its size, and set against HSE06's band edges, with the 4f electrons of Nd held in the core, as many as Nd³⁺ has", "program": "VASP 6.6.1, with our DFT code for the band edges and the permittivity, and pydefect 0.10.1 for the correction", "known_error": "This sort of defect wasn't checked systematically, but donors' levels deeper than 0.1 eV were 0.4 eV from measured ones on average, and anion vacancies' 0.6 eV; any level at which the 4f shell of Nd gains or loses an electron is missing, and so is any charge that needs one, and localised holes were up to 0.8 eV too deep; formation energies were 0.5 eV off for Schottky and Frenkel pairs, nearly all in halides, and a like calculation of neutral oxygen vacancies was 0.8 eV off."}, "notes": ["Aligned by the mean electrostatic potential, HSE06's valence-band top lies 0.65 eV below r²SCAN's, and its conduction-band bottom 0.01 eV below r²SCAN's, whose gap is 4.00 eV with the supercell's settings. Unless it is said below, a deep level stays put while those edges move, so its depth changes by that edge's shift.", "The 4f electrons of Nd are held in the core, so any band edge, level or trapping that they would bring is left out.", "N₂ is taken as no richer than at 1000 K and 1 bar, and all else is at 0 K.", "An electron that might trap itself beside it wasn't sought. Only the nearest neighbours are listed, so longer bonds may be left out. HSE06 often makes so wide a gap too narrow, by a few tenths of an eV or, in the widest, by over 2 eV, so levels may lie further from one edge or both than is given, and one just inside the true gap may be missed. The edges' error also passes into the formation energies of charged states, and of those with a shallow or localised carrier.", "The remaining notes are on the crystal's structure and ground state.", "The gap in r²SCAN is typically 20 to 30% too narrow, by our tests."], "caution": "Some of these results are doubtful; see the notes after them.", "values": {"host_band_gap_eV": 4.63, "stable_charges": [1, 0], "transition_levels": [{"charges": "+1/0", "above_valence_band_eV": 0.85, "below_conduction_band_eV": 3.78, "kind": "hole localised at the defect"}], "formation_energy_with_fermi_level_at_valence_band_top_eV": {"+1": 2.14, "0": 3.0}, "formation_energy_with_fermi_level_in_mid_gap_eV": 3.0, "growth_for_these_energies": {"favours_the_defect": "most", "chemical_potentials_from_elements_at_0_K_eV": {"Nd": -2.15, "Ga": -0.28}, "in_equilibrium_with": ["the phases into which the crystal would decompose, in its place", "solid AlN from the Materials Project", "solid NdN from the Materials Project"]}, "unpaired_electrons_outside_4f_shells": {"+1": 1, "0": 0}, "capture_of_a_carrier": {"charge_before": 1, "captures": "electron", "zero_phonon_line_eV": 3.78, "relaxation_energy_eV": 0.67, "mean_phonon_energy_meV": 70, "huang_rhys_factor": 9.6, "classical_barrier_to_nonradiative_capture_eV": 3.62, "emission_peak_if_radiative_eV": 3.11, "emission_width_at_300_K_eV": 0.54}}, "structure": {"cell": {"a": 4.401}, "sites": [["Ga", "1a", 0, 0, 0], ["Al", "3c", 0, 0.5, 0.5], ["N", "4e", 0.2555, 0.2555, 0.2555]], "relaxed_in": "r²SCAN", "starting_structure": "a calculated one from the Open Quantum Materials Database"}, "ground_state": {"method": "r²SCAN", "program": "our DFT code", "energy_above_hull_meV_per_atom": 20, "magnetic_order": "none"}, "notes_on_the_results": {"notes": ["Charges from +2 to −2 were calculated, in a supercell of 72 atoms whose images lie 9.8 Å apart. There, at one mean-value k-point, away from Γ, VASP relaxed 13 defect structures with PBEsol, and then, with r²SCAN, the best at each charge that the defect held. A relaxation stops, often at its first step in the second functional, once it is predicted to gain under 4 meV more in the first or 8 meV in the second, and that gain is counted. One that runs out of steps may have up to 50 meV left. The size correction (after Kumagai and Oba) uses a static permittivity of 8.4.", "At the level (+1/0) the hole is localised on a single N (one with 3 Al and 1 Nd neighbours). Its energy is taken from the orbital that it empties, in the distorted cell with that orbital filled, since r²SCAN would spread it out, and moves with the valence-band top from r²SCAN to HSE06.", "At a charge of 0, it has 4 N at 2.24 Å, where Ga had 4 N at 1.95 Å. At a charge of +1 the defect has the localised hole. 51% of its orbital is on one N, with 18% on one Nd nearby. The N's 3 bonds to Al, of 1.86 Å, lengthen by 0.06 Å, and its bond to Nd, of 2.24 Å, lengthens by 0.03 Å.", "These energies put the crystal 20 meV per atom above its competing phases of other formulas, which is within the functional's error, so it is taken as level with them, which narrows the chemical potentials' range or fixes them.", "At a charge of +1 the defect can capture an electron from the conduction-band bottom, which frees 3.78 eV. The atoms then move, by 2.2 amu^½ Å in mass-weighted distance, and give 0.67 eV to phonons, so the emission peaks at 3.11 eV. Of that relaxation, 0.22 eV is the correction for the cell's size, mostly for the ions' polarisation beyond it. The motion and its forces are only those within the cell. By the forces that set off that motion, the phonons' mean energy is 70 meV, and so the Huang–Rhys factor is 9.6. That makes the band 0.51 eV wide at half its height in the cold, and 0.54 eV at 300 K. The two states' parabolas cross 3.6 eV up, which is the classical barrier to capture without light. Any error in HSE06's gap passes into these energies. Stiff modes rule the phonons' mean energy, so the Huang–Rhys factor is a lower bound. This isn't the light of a transition within Nd's own d or f shells, which wasn't calculated. In our tests in GaN, this method's emission peaks were 0.15 to 0.9 eV too low.", "With the Fermi level at the valence-band top, the formation energy is 3.53 eV at a charge of +2. By these runs that charge is never stable, and in a larger cell the defect may not keep it.", "The remaining notes are on the crystal's structure and ground state.", "Another structure of this formula, one from Alexandria in space group Pmn2_1, lies 18 meV per atom below the crystal."]}, "run_times": {"this_property": ["Our DFT code, r²SCAN single point (8 atoms, 5×5×5 k-mesh): 5 s on 4 vCPUs (AMD EPYC).", "Our DFT code, HSE06 single point with band energies (8 atoms, 54 k-points, bands at 1 k-point): 8 s on 16 vCPUs (AMD EPYC).", "Our DFT code, r²SCAN single point with band energies (8 atoms, 256 k-points, bands at 4 k-points): 6 s on 4 vCPUs (AMD EPYC).", "Our DFT code, r²SCAN DFPT Γ-point phonons, permittivity and Born charges with their ground state (8 atoms, 5×5×5 k-mesh, further k-points of its own for the field's response): 20 s on 4 vCPUs (AMD EPYC).", "pydefect, finite-size charge corrections, 18 runs: 2 to 5 s each on 4 vCPUs (Intel Xeon), summing to 60 s.", "Its runs, timed or not, include those on the perfect crystal, and any on an element, but not those behind its hull of competing phases."]}}